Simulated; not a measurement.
{"formula": "C12H18N2O2", "space_group": "P2_1/c", "property": "effective masses", "method": {"name": "r²SCAN+rVV10 without spin–orbit coupling or phonons, as the bare bands' conductivity masses, averaged over each edge's carriers at 300 K", "program": "The DFT code and BoltzTraP2 26.3.1"}, "notes": ["A carrier's mass is the harmonic mean over directions.", "The distance to the next band is the least at one k-point, among the states within 0.1 eV of the edge.", "A density-of-states mass gives the effective density of states at 300 K, and can lie under the conductivity mass where a band isn't parabolic.", "Coordinates of k are in the reciprocal axes of the conventional cell.", "The remaining notes are on the crystal's structure and ground state.", "In a crystal of molecules, the gap in r²SCAN+rVV10 was typically 35 to 45% narrower than by G₀W₀ in our tests."], "values": {"electron_mass_mₑ": 13, "electron_masses_by_direction_mₑ": {"at 3° from the normal to the bc plane": 8.1, "along b": 19, "at 3° from c": 20}, "electron_density_of_states_mass_mₑ": 11, "effective_density_of_conduction_states_at_300_K_per_cm3": 9e+20, "conduction_bottom_at": "near k = (0, 0.27, 0)", "distance_to_the_next_conduction_band_eV": 0.0, "hole_mass_mₑ": 7.5, "hole_masses_by_direction_mₑ": {"along b": 5.4, "at 3° from c": 6.5, "at 3° from the normal to the bc plane": 17}, "hole_density_of_states_mass_mₑ": 7.8, "effective_density_of_valence_states_at_300_K_per_cm3": 5.4e+20, "valence_top_at": "zone-boundary point k = (0.5, 0, 0)", "distance_to_the_next_valence_band_eV": 0.0}, "structure": {"cell": {"a": 5.985, "b": 7.767, "c": 10.988, "beta": 98.46}, "sites": [["C", "4e", 0.0317, 0.1665, 0.4433], ["C", "4e", 0.0972, 0.6505, 0.9489], ["C", "4e", 0.2294, 0.0248, 0.2903], ["C", "4e", 0.2322, 0.2103, 0.9773], ["C", "4e", 0.364, 0.1861, 0.8702], ["C", "4e", 0.4346, 0.1406, 0.3229], ["H", "4e", 0.0851, 0.7257, 0.1315], ["H", "4e", 0.1108, 0.0805, 0.2152], ["H", "4e", 0.1678, 0.0869, 0.0043], ["H", "4e", 0.2584, 0.1168, 0.7958], ["H", "4e", 0.2774, 0.6035, 0.7643], ["H", "4e", 0.3441, 0.2361, 0.5563], ["H", "4e", 0.4474, 0.5765, 0.1055], ["H", "4e", 0.5111, 0.1053, 0.9005], ["H", "4e", 0.4793, 0.6552, 0.2576], ["O", "4e", 0.1807, 0.7181, 0.4111], ["N", "4e", 0.1096, 0.005, 0.3964]], "relaxed_in": "r²SCAN+rVV10", "starting_structure": "a measured one from the Crystallography Open Database"}, "ground_state": {"method": "r²SCAN+rVV10", "program": "dft", "energy_above_hull_meV_per_atom": 110, "magnetic_order": "none"}, "notes_on_the_results": {"on_the_method": {"known_error": "We have no test on crystals of molecules or on bands as narrow as its electrons' and holes', whose masses depend strongly on the functional, and whose real carriers often hop as small polarons."}}, "run_times": {"this_property": ["r²SCAN+rVV10 single point with band energies, 5 runs (68 atoms, 24 k-points): from 15 s (bands at 38 k-points) to 51 s (bands at 320 k-points) on 16 vCPUs (AMD EPYC), summing to 2.9 min.", "BoltzTraP2, band interpolation and Boltzmann transport (68 atoms, 10 bands, 522 irreducible k-points): 4 s on 4 vCPUs (AMD EPYC).", "Together these used 47 vCPU-minutes."]}}